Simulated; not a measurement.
{"material": "amorphous Ti₀.₆Al₀.₄O₁.₃₁N₀.₃₃ on monolayer MoS₂", "family": "amorphous insulators on monolayer channels", "design": {"channel": "MoS2", "host": "Ti", "guest": "Al", "share": 0.4, "nitrogen": 0.2}, "what": "one periodic stack of amorphous Ti₀.₆Al₀.₄O₁.₃₁N₀.₃₃ and monolayer MoS₂, with two interfaces", "formula": "Al19Mo12Ti29H8N17O65S24", "method": "A stack is periodic, with one perfect trigonal prismatic sheet of 12 formula units between the two faces of a film of the insulator. The film was melted and quenched alone by the learned potential PET-MAD, with every mass set to 25 u, and four hydrogens on each face, which extra anions balance (two H₂O in an oxide). Restraints kept it within 21 Å, the anions apart, and each hydrogen on an anion near its face. That potential, with D3's dispersion, laid the sheet on the film and set the stack's height. Then r²SCAN+rVV10 relaxed its atoms for up to about eight steps at Γ, and r²SCAN at one other k-point lined up the sheet and the film's middle by the potentials at their atoms. The insulator's edges are medians over 6 cells of the glass alone, which PET-MAD quenched and r²SCAN relaxed. They are from PBE0 with 1/ε∞ of exact exchange, in one snapshot of PET-MAD's zero-point and 300 K vibrations. The sheet is cut from the 2H crystal, as r²SCAN+rVV10 relaxes that. Its edges are the free sheet's in HSE06, each moved as spin–orbit coupling moves r²SCAN's. The code is our DFT code, but for the crystal, the spin–orbit shifts and the glass's ε∞, which are VASP's.", "check_against_measurements": {"summary": "This method failed its check, against 20 barriers for holes by photoemission on MoS₂ and WS₂ of one or more layers. A change of insulator was 1.31 eV off (root mean square), where 0.5 was allowed and predicting no change gives 1.28. The values were 1.0 eV off, and the worst, one each of TiO₂ and ZnO, 2.5 eV. Three changes of channel on silica were 0.95 eV off, against 0.57. Six conduction edges by internal photoemission were from 0.4 eV too low to 1.4 eV too high. These figures are from before hydrogen was tethered to the anions in the melt. The channel's gap, which the barrier for electrons subtracts, is unchecked, as are the density, the permittivity and the bonds.", "properties": {}}, "caveats": ["The barriers rest on the dipoles of the film's faces, which the potential and the assumed amount of hydrogen set, and the standard errors leave that out. The potential feels no long-range field, and nothing keeps a film unpolarised. So a stack's barriers are for the film's middle, between faces whose own can differ by 2 eV. An insulator that is grown on a sheet may meet it quite differently, and its screening of the sheet's gap isn't included.", "A stack has a gap if r²SCAN gives it over 0.3 eV at its one k-point. The others are averaged in, and the mean is unsound if they are the majority.", "By our own rule, a cell is partly crystallised if its cations' strongest Bragg peak is over half a perfect crystal's. Glassy ones have 0.15 to 0.4 of it, and some lie between.", "The hybrid's gaps of these glasses can miss those of real films by about 2 eV either way. Silica's is 9.9 eV against a measured 8.9 (Afanas'ev and Stesmans, 2000).", "The quick quench leaves defects in some films, such as molecules of water, or silicon with under four anions."], "against_photoemission": "This very pair wasn't compared. In the check's TiO₂ on monolayer MoS₂, the barrier for holes is within 0.1 eV of one group's measured value. In the check's TiO₂ on multilayer MoS₂, the barrier for holes is 2.49 eV above one group's measured value. Those two groups' measurements conflict by about 2.5 eV, once the calculated change with thickness is allowed for. Nitrogen moves the valence edge, and this design may miss by another amount.", "this_stack": {"electron_barrier_ev": 0.748, "hole_barrier_ev": 1.265, "r2scan_gap_at_one_k_point_ev": 1.621}, "mean_of_all_stacks": {"electron_barrier_ev": 0.739, "hole_barrier_ev": 1.278, "percent_with_a_gap": 100.0}, "partly_crystallised": false, "strongest_bragg_peak_of_the_cations": 0.24, "closest_pair_across_without_hydrogen": {"atoms": "S–N", "angstrom": 2.98}, "hydrogens_on_no_anion": 0, "oxygens_with_two_or_more_hydrogens": 0, "quench_ps": 14.4, "structure_from_learned_potential": {"lattice_angstrom": [[11.0, 0.0, 0.0], [-5.5, 9.526, 0.0], [0.0, 0.0, 26.041]], "sites_fractional": [["Mo", 0.1633, 0.6687, 0.0598], ["S", 0.8314, 0.3352, 1.0], ["S", 0.8308, 0.3363, 0.1193], ["Mo", 0.3305, 0.0021, 0.0594], ["S", 0.9982, 0.6697, 0.9998], ["S", 0.9969, 0.669, 0.1194], ["Mo", 0.1638, 0.1687, 0.0594], ["S", 0.8316, 0.8364, 0.0], ["S", 0.8304, 0.8349, 0.1193], ["Mo", 0.3308, 0.503, 0.0592], ["S", 0.9966, 0.1688, 0.0002], ["S", 0.9975, 0.1692, 0.1195], ["Mo", 0.4973, 0.8359, 0.0596], ["S", 0.163, 0.5022, 0.0], ["S", 0.1647, 0.5029, 0.1195], ["Mo", 0.4981, 0.3355, 0.0586], ["S", 0.1637, 0.0019, 0.9999], ["S", 0.1643, 0.0026, 0.1192], ["Mo", 0.6649, 0.6689, 0.0591], ["S", 0.3303, 0.3357, 0.9993], ["S", 0.332, 0.3372, 0.1182], ["Mo", 0.8306, 0.0019, 0.06], ["S", 0.4979, 0.6696, 0.9997], ["S", 0.4983, 0.6693, 0.1189], ["Mo", 0.6647, 0.1689, 0.0597], ["S", 0.3295, 0.8345, 0.0002], ["S", 0.3302, 0.8364, 0.1189], ["Mo", 0.8318, 0.5024, 0.0591], ["S", 0.4981, 0.168, 0.9997], ["S", 0.4974, 0.1695, 0.1188], ["Mo", 0.9973, 0.8353, 0.0597], ["S", 0.6655, 0.5028, 0.9991], ["S", 0.665, 0.5014, 0.1178], ["Mo", 0.9971, 0.3357, 0.0599], ["S", 0.665, 0.0024, 0.0002], ["S", 0.6638, 0.0023, 0.1196], ["O", 0.2057, 0.0847, 0.7934], ["Al", 0.9078, 0.7397, 0.4451], ["O", 0.2532, 0.3913, 0.7799], ["O", 0.9615, 0.9268, 0.7445], ["Ti", 0.6159, 0.3477, 0.7539], ["O", 0.8235, 0.8322, 0.575], ["Al", 0.8357, 0.4686, 0.6464], ["Ti", 0.6003, 0.537, 0.6666], ["O", 0.3949, 0.5635, 0.2386], ["O", 0.9304, 0.7019, 0.513], ["Ti", 0.4219, 0.2556, 0.5018], ["Ti", 0.7744, 0.1514, 0.6472], ["Ti", 0.4549, 0.5565, 0.5602], ["Ti", 0.9314, 0.2738, 0.4837], ["O", 0.8756, 0.4027, 0.5042], ["O", 0.4517, 0.9707, 0.3949], ["O", 0.8521, 0.3276, 0.6243], ["Al", 0.0643, 0.8743, 0.5389], ["Ti", 0.5756, 0.8596, 0.7579], ["O", 0.5344, 0.071, 0.4892], ["Ti", 0.0332, 0.7901, 0.3391], ["Ti", 0.3018, 0.2358, 0.7571], ["O", 0.0044, 0.3431, 0.3341], ["O", 0.6655, 0.8752, 0.4988], ["O", 0.6681, 0.4124, 0.677], ["Al", 0.3715, 0.7711, 0.3949], ["O", 0.2839, 0.7114, 0.6536], ["O", 0.3967, 0.1632, 0.563], ["O", 0.8552, 0.1186, 0.524], ["O", 0.6055, 0.3612, 0.4871], ["O", 0.1826, 0.1839, 0.7017], ["O", 0.489, 0.3979, 0.782], ["Ti", 0.2317, 0.7567, 0.2831], ["Al", 0.7574, 0.6457, 0.5615], ["Al", 0.2941, 0.467, 0.4635], ["O", 0.1127, 0.3498, 0.4724], ["O", 0.3794, 0.6212, 0.5054], ["Ti", 0.9989, 0.0939, 0.7162], ["O", 0.6409, 0.7155, 0.7765], ["N", 0.5933, 0.8627, 0.6877], ["N", 0.5371, 0.762, 0.3982], ["Ti", 0.7745, 0.063, 0.2991], ["O", 0.8089, 0.2352, 0.43], ["Ti", 0.7138, 0.8553, 0.6403], ["O", 0.2965, 0.4594, 0.5972], ["Al", 0.4756, 0.0595, 0.7073], ["O", 0.968, 0.7329, 0.7831], ["Ti", 0.7197, 0.566, 0.2935], ["O", 0.8451, 0.5574, 0.5886], ["O", 0.311, 0.1142, 0.4504], ["O", 0.2906, 0.3896, 0.3246], ["O", 0.9767, 0.6064, 0.6824], ["N", 0.7648, 0.7647, 0.4211], ["O", 0.2251, 0.8534, 0.8173], ["N", 0.4139, 0.8654, 0.5595], ["O", 0.879, 0.0509, 0.6606], ["Al", 0.8498, 0.9532, 0.5213], ["Ti", 0.4062, 0.5582, 0.3667], ["Al", 0.9551, 0.5771, 0.7543], ["Al", 0.2877, 0.7201, 0.5167], ["O", 0.5916, 0.5226, 0.598], ["Ti", 0.6007, 0.9838, 0.5318], ["O", 0.5236, 0.7175, 0.6048], ["N", 0.0093, 0.9698, 0.4947], ["N", 0.1701, 0.885, 0.2949], ["O", 0.1352, 0.8602, 0.6053], ["N", 0.7504, 0.7181, 0.6783], ["O", 0.6672, 0.884, 0.275], ["Al", 0.6554, 0.3082, 0.3223], ["O", 0.7063, 0.0127, 0.7927], ["Ti", 0.4414, 0.4328, 0.2611], ["Al", 0.1196, 0.9014, 0.7749], ["Ti", 0.4708, 0.7414, 0.2665], ["N", 0.6272, 0.5353, 0.2298], ["N", 0.4549, 0.9371, 0.8777], ["N", 0.8147, 0.4644, 0.3007], ["Al", 0.2789, 0.7753, 0.7678], ["Al", 0.3654, 0.9777, 0.4569], ["Ti", 0.6452, 0.0989, 0.3844], ["O", 0.5674, 0.6305, 0.3205], ["N", 0.3591, 0.7222, 0.3242], ["O", 0.2999, 0.7899, 0.4542], ["N", 0.6625, 0.0086, 0.6019], ["O", 0.1308, 0.6027, 0.766], ["Ti", 0.438, 0.5458, 0.7678], ["Al", 0.1435, 0.7582, 0.6617], ["Ti", 0.3312, 0.9794, 0.58], ["O", 0.4552, 0.5024, 0.4261], ["Ti", 0.7017, 0.8095, 0.3589], ["O", 0.1289, 0.6173, 0.5456], ["O", 0.6295, 0.6164, 0.5147], ["O", 0.3702, 0.806, 0.2331], ["O", 0.0972, 0.5646, 0.2539], ["N", 0.675, 0.1648, 0.7063], ["O", 0.7612, 0.5379, 0.7582], ["O", 0.6309, 0.2749, 0.3899], ["Al", 0.9569, 0.56, 0.5383], ["O", 0.9039, 0.3941, 0.7621], ["O", 0.2689, 0.5623, 0.4076], ["O", 0.1927, 0.8529, 0.7205], ["O", 0.4136, 0.9847, 0.6464], ["O", 0.8477, 0.5599, 0.4259], ["N", 0.4348, 0.5239, 0.6984], ["Ti", 0.6015, 0.7041, 0.4563], ["Al", 0.1207, 0.0405, 0.4369], ["N", 0.6635, 0.1439, 0.3133], ["O", 0.2329, 0.918, 0.5154], ["Ti", 0.8041, 0.73, 0.7493], ["O", 0.4442, 0.9286, 0.7529], ["Ti", 0.7461, 0.3809, 0.4449], ["Al", 0.4669, 0.8501, 0.6287], ["O", 0.5485, 0.3857, 0.3104], ["O", 0.9605, 0.2022, 0.7586], ["O", 0.6529, 0.253, 0.8009], ["Al", 0.9863, 0.4846, 0.3105], ["O", 0.9885, 0.1263, 0.284], ["O", 0.4358, 0.191, 0.7264], ["N", 0.1228, 0.4173, 0.6867], ["O", 0.0624, 0.8658, 0.4082], ["O", 0.3253, 0.2649, 0.2319], ["O", 0.1038, 0.1522, 0.3914], ["O", 0.3966, 0.694, 0.7795], ["N", 0.7601, 0.01, 0.3652], ["O", 0.358, 0.3758, 0.511], ["Ti", 0.2872, 0.5365, 0.6575], ["Ti", 0.1068, 0.257, 0.3379], ["Ti", 0.7682, 0.1947, 0.7683], ["O", 0.8481, 0.7532, 0.319], ["Ti", 0.0936, 0.4115, 0.753], ["O", 0.0809, 0.65, 0.3417], ["H", 0.0113, 0.0573, 0.2714], ["H", 0.6488, 0.615, 0.2051], ["H", 0.3445, 0.2003, 0.2128], ["H", 0.1378, 0.527, 0.2304], ["H", 0.3026, 0.9063, 0.8422], ["H", 0.4496, 0.8424, 0.8801], ["H", 0.5457, 0.0026, 0.8591], ["H", 0.4647, 0.9726, 0.9143]]}, "structure_after_r2scan": {"lattice_angstrom": [[11.0, 0.0, 0.0], [-5.5, 9.526, 0.0], [0.0, 0.0, 26.041]], "sites_fractional": [["Mo", 0.2206, 0.7317, 0.0641], ["S", 0.8872, 0.3972, 0.0038], ["S", 0.8871, 0.3986, 0.1238], ["Mo", 0.3872, 0.0652, 0.0636], ["S", 0.0549, 0.732, 0.0036], ["S", 0.0536, 0.7312, 0.1239], ["Mo", 0.2206, 0.2316, 0.0639], ["S", 0.8871, 0.8986, 0.004], ["S", 0.8872, 0.8976, 0.124], ["Mo", 0.387, 0.5647, 0.0641], ["S", 0.0536, 0.2311, 0.0041], ["S", 0.0543, 0.2316, 0.1243], ["Mo", 0.5538, 0.8984, 0.0643], ["S", 0.2203, 0.5647, 0.0042], ["S", 0.2201, 0.5647, 0.1241], ["Mo", 0.5542, 0.3987, 0.0635], ["S", 0.2202, 0.065, 0.0038], ["S", 0.2203, 0.0643, 0.1236], ["Mo", 0.7207, 0.7315, 0.0637], ["S", 0.3868, 0.3985, 0.0039], ["S", 0.388, 0.3985, 0.1235], ["Mo", 0.8872, 0.0648, 0.0642], ["S", 0.5534, 0.7317, 0.0042], ["S", 0.5539, 0.7312, 0.1243], ["Mo", 0.7204, 0.2315, 0.064], ["S", 0.3873, 0.8976, 0.0042], ["S", 0.387, 0.8996, 0.1237], ["Mo", 0.888, 0.565, 0.0632], ["S", 0.5542, 0.2316, 0.0037], ["S", 0.5534, 0.2322, 0.1239], ["Mo", 0.0538, 0.8979, 0.0637], ["S", 0.7209, 0.5654, 0.0033], ["S", 0.7224, 0.5648, 0.1226], ["Mo", 0.0537, 0.3978, 0.064], ["S", 0.7203, 0.0646, 0.0043], ["S", 0.7205, 0.0653, 0.1244], ["O", 0.1922, 0.0671, 0.7923], ["Al", 0.8912, 0.7162, 0.443], ["O", 0.2412, 0.3722, 0.7791], ["O", 0.9456, 0.9079, 0.7453], ["Ti", 0.6046, 0.3294, 0.753], ["O", 0.8055, 0.8126, 0.5747], ["Al", 0.8246, 0.4506, 0.645], ["Ti", 0.5858, 0.5138, 0.666], ["O", 0.3722, 0.5371, 0.2372], ["O", 0.916, 0.683, 0.5113], ["Ti", 0.4077, 0.238, 0.4998], ["Ti", 0.7641, 0.1335, 0.645], ["Ti", 0.4417, 0.5392, 0.5588], ["Ti", 0.9157, 0.2537, 0.483], ["O", 0.8605, 0.3828, 0.5027], ["O", 0.4402, 0.9535, 0.3929], ["O", 0.8425, 0.3108, 0.6229], ["Al", 0.0518, 0.8557, 0.5369], ["Ti", 0.5608, 0.8405, 0.7568], ["O", 0.5209, 0.0539, 0.4881], ["Ti", 0.0156, 0.7729, 0.337], ["Ti", 0.2897, 0.2173, 0.7556], ["O", 0.9897, 0.3313, 0.3385], ["O", 0.653, 0.8568, 0.4976], ["O", 0.6577, 0.3924, 0.6766], ["Al", 0.3575, 0.7544, 0.3931], ["O", 0.2707, 0.6943, 0.6522], ["O", 0.3854, 0.1476, 0.5612], ["O", 0.8374, 0.0992, 0.5242], ["O", 0.5922, 0.3433, 0.4855], ["O", 0.1686, 0.1639, 0.7007], ["O", 0.478, 0.3811, 0.7805], ["Ti", 0.2118, 0.7331, 0.2818], ["Al", 0.7433, 0.6275, 0.5603], ["Al", 0.2781, 0.4476, 0.4626], ["O", 0.0969, 0.3277, 0.4715], ["O", 0.3644, 0.6029, 0.5043], ["Ti", 0.9849, 0.0742, 0.7157], ["O", 0.626, 0.6957, 0.7763], ["N", 0.5767, 0.8389, 0.6863], ["N", 0.5218, 0.7425, 0.3973], ["Ti", 0.7536, 0.0389, 0.294], ["O", 0.7921, 0.2103, 0.4293], ["Ti", 0.7014, 0.8321, 0.6407], ["O", 0.2839, 0.4415, 0.5965], ["Al", 0.4634, 0.0408, 0.7059], ["O", 0.9556, 0.7142, 0.7822], ["Ti", 0.6985, 0.5473, 0.2923], ["O", 0.8308, 0.5389, 0.5873], ["O", 0.2962, 0.096, 0.4486], ["O", 0.2716, 0.3708, 0.3237], ["O", 0.965, 0.5892, 0.681], ["N", 0.7479, 0.7412, 0.419], ["O", 0.2139, 0.8379, 0.8171], ["N", 0.401, 0.8478, 0.5579], ["O", 0.863, 0.0281, 0.6604], ["Al", 0.8365, 0.9357, 0.521], ["Ti", 0.3875, 0.5383, 0.3658], ["Al", 0.9425, 0.5594, 0.7526], ["Al", 0.2744, 0.7037, 0.5149], ["O", 0.5786, 0.505, 0.5974], ["Ti", 0.5898, 0.9678, 0.5298], ["O", 0.5101, 0.7006, 0.6031], ["N", 0.997, 0.9541, 0.4946], ["N", 0.1537, 0.8656, 0.2928], ["O", 0.1222, 0.842, 0.6036], ["N", 0.7354, 0.6966, 0.6782], ["O", 0.6447, 0.8604, 0.2697], ["Al", 0.637, 0.288, 0.3198], ["O", 0.6964, 0.9927, 0.7902], ["Ti", 0.4163, 0.4062, 0.2603], ["Al", 0.1069, 0.8832, 0.7743], ["Ti", 0.45, 0.7171, 0.2641], ["N", 0.6058, 0.515, 0.2286], ["N", 0.4484, 0.9937, 0.875], ["N", 0.7954, 0.4487, 0.3005], ["Al", 0.2658, 0.7581, 0.7677], ["Al", 0.3535, 0.962, 0.4548], ["Ti", 0.6341, 0.08, 0.3815], ["O", 0.5487, 0.6103, 0.3191], ["N", 0.3422, 0.7026, 0.3229], ["O", 0.2867, 0.7739, 0.4525], ["N", 0.6459, 0.9946, 0.6009], ["O", 0.1175, 0.5853, 0.766], ["Ti", 0.4247, 0.5272, 0.767], ["Al", 0.1317, 0.7421, 0.6604], ["Ti", 0.3193, 0.9634, 0.578], ["O", 0.4375, 0.4814, 0.4247], ["Ti", 0.6851, 0.7877, 0.3571], ["O", 0.115, 0.6003, 0.5435], ["O", 0.6146, 0.5979, 0.5139], ["O", 0.3468, 0.7778, 0.2306], ["O", 0.0771, 0.5382, 0.2549], ["N", 0.663, 0.1425, 0.7048], ["O", 0.7478, 0.5207, 0.7576], ["O", 0.6177, 0.255, 0.3874], ["Al", 0.9422, 0.5406, 0.5368], ["O", 0.8908, 0.3761, 0.7588], ["O", 0.2532, 0.5438, 0.4073], ["O", 0.1795, 0.8354, 0.7196], ["O", 0.4004, 0.9667, 0.645], ["O", 0.8339, 0.5381, 0.424], ["N", 0.4235, 0.5067, 0.6973], ["Ti", 0.5857, 0.6838, 0.4546], ["Al", 0.1047, 0.0221, 0.4357], ["N", 0.651, 0.1275, 0.31], ["O", 0.2211, 0.9013, 0.5142], ["Ti", 0.7901, 0.7115, 0.7497], ["O", 0.4312, 0.9111, 0.7521], ["Ti", 0.7306, 0.3594, 0.443], ["Al", 0.4542, 0.8325, 0.6267], ["O", 0.5258, 0.3601, 0.3076], ["O", 0.9484, 0.1853, 0.7575], ["O", 0.6429, 0.2343, 0.7999], ["Al", 0.966, 0.4663, 0.3118], ["O", 0.9693, 0.1212, 0.2805], ["O", 0.4254, 0.1736, 0.7255], ["N", 0.1144, 0.4015, 0.6865], ["O", 0.0447, 0.8469, 0.407], ["O", 0.2975, 0.2349, 0.2313], ["O", 0.0854, 0.1321, 0.3899], ["O", 0.3822, 0.6752, 0.7781], ["N", 0.7444, 0.9888, 0.3606], ["O", 0.3444, 0.3584, 0.5102], ["Ti", 0.277, 0.5216, 0.656], ["Ti", 0.0871, 0.241, 0.3378], ["Ti", 0.7562, 0.1746, 0.7666], ["O", 0.8288, 0.7338, 0.3168], ["Ti", 0.0813, 0.3948, 0.7524], ["O", 0.0637, 0.6345, 0.3408], ["H", 0.005, 0.0732, 0.2597], ["H", 0.6205, 0.6002, 0.208], ["H", 0.305, 0.1517, 0.2359], ["H", 0.122, 0.4989, 0.2344], ["H", 0.2929, 0.9041, 0.84], ["H", 0.4831, 0.9273, 0.8854], ["H", 0.5241, 0.0685, 0.8522], ["H", 0.4456, 0.0418, 0.9078]]}, "definitions": "The barrier for holes is the channel's valence edge less the insulator's, and that for electrons is the insulator's conduction edge less the channel's. By our own rule, the glass's valence edge passes over one filled level for every 20 anions, which in oxides usually puts it 0.2 to 0.7 eV under the highest, and with nitrogen can put it further. Its conduction edge passes over up to as many empty levels that are spread over fewer than ten atoms.", "run_times": ["r²SCAN and HSE06 on the channel in our DFT code, 2 runs (3 to 12 atoms): 8 to 30 s each on 16 vCPUs (AMD EPYC, Intel Xeon).", "melt, quench and vibrations of the glass with PET-MAD, 6 runs (113 atoms): 2,168 to 2,522 s each on 4 vCPUs (AMD EPYC).", "r²SCAN relaxation of the glass in our DFT code, 6 runs (113 atoms): 167 to 405 s each on 16 vCPUs (AMD EPYC).", "levels of the glass in our DFT code, once with HSE06 and twice with dielectric-dependent PBE0, 6 runs (113 atoms): 257 to 514 s each on 16 vCPUs (AMD EPYC).", "melt and quench of the film with PET-MAD, 16 runs (138 atoms): 1,453 to 4,272 s each on 4 vCPUs (AMD EPYC, Intel Xeon).", "relaxation of the sheet on the film with PET-MAD and D3, 16 runs (174 atoms): 277 to 660 s each on 4 vCPUs (AMD EPYC, Intel Xeon).", "r²SCAN+rVV10 relaxation of the stack in our DFT code, 16 runs (174 atoms): 69 to 223 s each on 16 vCPUs (AMD EPYC, Intel Xeon)."]}